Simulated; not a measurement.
{"formula": "Sc6P3Se2S", "space_group": "C2/m", "property": "relaxed structure and formation energy", "method": {"name": "r²SCAN", "program": "dft", "known_error": "On compounds other than oxides and halides in our tests, it missed measured formation enthalpies by 0.06 eV per atom and volumes by 1.6% on average. Its competing phases and elements may have used any of our builds. Put on one zero, their energies agreed within 0.13 meV per atom in nine of ten, but about one magnetic run in fifty ended in another state."}, "notes": ["A learned potential took the relaxation's first steps, and DFT finished it. No distortion of lower symmetry was looked for, except any that an order of spins or orbitals brings, so the crystal may be unstable against one.", "The hull is built from a list of measured and predicted phases of these elements, in the same method. Most of those were relaxed by a learned potential and then loosely by DFT, which in a few left the potential's cell as it was.", "In our tests the cohesive energies of 22 transition metals missed by 0.4 eV per atom on average, and a compound carries its elements' errors in proportion.", "The states at the Fermi level are averaged over about 0.1 eV.", "A label such as Sc1 counts that element's sites, in the structure's order.", "The formation energy is relative to hcp Sc (ferromagnetic in r²SCAN, unlike the real metal; the moments lower that metal by about 40 meV per Sc atom), black P (measured enthalpies usually start from red P or else from white P, which lies higher), trigonal Se and orthorhombic S₈.", "Our list of phases has no other structure of this formula, so none was compared."], "structure": {"cell": {"a": 16.552, "b": 3.766, "c": 7.612, "beta": 104.05}, "sites": [["Sc", "4i", 0.161, 0, 0.0975], ["Sc", "4i", 0.1684, 0, 0.569], ["Sc", "4i", 0.4945, 0, 0.7545], ["P", "2a", 0, 0, 0], ["P", "4i", 0.3326, 0, 0.6653], ["Se", "4i", 0.3337, 0, 0.1664], ["S", "2c", 0, 0, 0.5]], "relaxed_in": "r²SCAN", "before_relaxation": {"source": "a calculated one from the Alexandria database", "space_group": "C2/m", "cell": {"a": 16.581, "b": 3.771, "c": 7.613, "beta": 104.11}, "sites": [["Sc", "4i", 0.1608, 0, 0.0974], ["Sc", "4i", 0.1682, 0, 0.5691], ["Sc", "4i", 0.4944, 0, 0.754], ["P", "2a", 0, 0, 0], ["P", "4i", 0.3324, 0, 0.6652], ["Se", "4i", 0.3336, 0, 0.1661], ["S", "2c", 0, 0, 0.5]]}}, "values": {"formation_energy_eV_per_atom": -1.883, "energy_above_hull_meV_per_atom": 13, "cohesive_energy_eV_per_atom": 5.41, "band_gap_eV": 0.0, "states_at_fermi_level_per_eV_per_atom": 0.38, "unenhanced_sommerfeld_coefficient_mJ_per_K2_per_mol_of_atoms": 0.89, "density_g_per_cm3": 3.99, "volume_Å3_per_atom": 19.18, "magnetic_order": "none", "dimensions_of_bonding": 3, "is_polar": false, "nearest_neighbours_Å": {"Sc–P": 2.59, "Sc–S": 2.71, "Sc–Se": 2.76}, "neighbours": {"Sc1": "3 P at 2.59 Å, 3 Se (2 at 2.77 and 1 at 2.78 Å) and 3 Sc (1 at 3.56 and 2 at 3.58 Å) [ScP₃Se₃ octahedron, angles 86 to 94°]", "Sc2": "3 P (2 at 2.59 and 1 at 2.64 Å), 1 S at 2.71 Å, 2 Se at 2.76 Å and 9 Sc at 3.56 to 3.81 Å [ScP₃SSe₂ octahedron, angles 86 to 93°]", "Sc3": "3 P (1 at 2.60 and 2 at 2.64 Å), 2 S at 2.72 Å, 1 Se at 2.76 Å and 9 Sc at 3.58 to 3.80 Å [ScP₃S₂Se octahedron]", "P1 and P2": "6 Sc at 2.59 to 2.64 Å", "Se": "6 Sc (3 at 2.76, 2 at 2.77 and 1 at 2.78 Å)", "S": "6 Sc (2 at 2.71 and 4 at 2.72 Å)"}, "lowest_mixture_of_other_formulas": [{"formula": "Sc2PSe", "space_group": "P6_3/mmc", "share_of_atoms": 0.667, "formation_energy_eV_per_atom": -1.861, "structure_is_by_analogy": true}, {"formula": "Sc2PS", "space_group": "R-3m", "share_of_atoms": 0.333, "formation_energy_eV_per_atom": -1.966, "structure_is_by_analogy": true}], "energy_above_that_mixture_meV_per_atom": 13}, "notes_on_the_results": {"notes": ["Through its 3 P and 3 Se, Sc1 shares edges with 12 Sc, and corners with 6 Sc (Sc–P/Se–Sc 178 to 180°). Through its 3 P, 2 Se and 1 S, Sc2 shares edges with 12 Sc, and corners with 6 Sc (Sc–P/S/Se–Sc 178 to 180°). Through its 3 P, 1 Se and 2 S, Sc3 shares edges with 12 Sc, and corners with 6 Sc (Sc–P/S/Se–Sc 178 to 180°).", "No lower state came from starting with parallel spins."]}, "run_times": {"relaxation_and_ground_state": ["The learned potential PET-MAD, first guess at the structure, which DFT may not use (12 atoms): 13 s on 4 vCPUs (AMD EPYC).", "r²SCAN single point, 2 runs (12 atoms): 14 s (36 k-points, spin-polarised) and 15 s (160 k-points, light settings) on 4 vCPUs (AMD EPYC).", "r²SCAN single point, 3 runs (12 atoms): from 9 s (160 k-points, spin-polarised, light settings) to 15 s (450 k-points) on 16 vCPUs (AMD EPYC), summing to 34 s.", "r²SCAN relaxation (12 atoms, 200 k-points, 4 steps): 11 s on 16 vCPUs (AMD EPYC).", "r²SCAN single point with band energies (12 atoms, 225 k-points, bands at 282 k-points): 14 s on 16 vCPUs (AMD EPYC).", "Together these used 19 vCPU-minutes."]}}